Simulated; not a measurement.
{"formula": "CsMnO2", "space_group": "C2/c", "property": "electric field gradients and quadrupole couplings", "method": {"name": "r²SCAN+U (U = 1.7 eV on Mn)", "program": "dft", "known_error": "In our tests on 74 crystals, none a known magnet or with a U, 83 quadrupole couplings lay typically 10% from the measured ones, but small ones can be far off, and in four salts with nearly degenerate d orbitals Fe's Mössbauer splittings were mostly 1.6 to 3 times too large."}, "notes": ["The gradients are for atoms at rest. Vzz is the tensor's principal value of largest size. A coupling is the size of eQVzz/h, for the isotope's tabulated quadrupole moment Q (Stone, IAEA, INDC(NDS)-0833, 2021).", "The gradients are those of the magnetic state, whose order, uneven filling of the orbitals or slight distortion can give a site a gradient or an asymmetry that the structure's symmetry forbids. Where it makes a site's atoms differ, the largest is given. An NQR line leaves out the hyperfine field of that order, which would split it.", "The remaining notes are on the crystal's structure and ground state.", "In our tests on oxides, the gap in r²SCAN with a U missed measured ones by 0.5 eV on average, and was about as often too wide as too narrow.", "r²SCAN+U can choose the wrong magnetic order, or give one to a crystal that really has none."], "caution": "Some of these results are doubtful; see the notes after them.", "structure": {"cell": {"a": 6.773, "b": 10.038, "c": 5.56, "beta": 93.77}, "sites": [["Cs", "4e", 0, 0.1499, 0.25], ["Mn", "4e", 0, 0.5017, 0.25], ["O", "8f", 0.185, 0.4786, 0.0155]], "relaxed_in": "r²SCAN+U (U = 1.7 eV on Mn)", "starting_structure": "a calculated one from the Open Quantum Materials Database"}, "values": {"sites": {"Cs": {"Vzz_1e21_V_per_m2": -9.76, "asymmetry": 0.14, "isotope": "133Cs", "quadrupole_coupling_size_MHz": 0.81, "highest_NQR_line_MHz": 0.173}, "Mn": {"Vzz_1e21_V_per_m2": 12.5, "asymmetry": 0.24, "Vzz_axis": "along b", "isotope": "55Mn", "quadrupole_coupling_size_MHz": 99.5, "highest_NQR_line_MHz": 29.5}, "O": {"Vzz_1e21_V_per_m2": -1.91, "asymmetry": 0.93, "isotope": "17O", "quadrupole_coupling_size_MHz": 1.18, "highest_NQR_line_MHz": 0.317}}}, "ground_state": {"method": "r²SCAN+U", "program": "dft", "energy_above_hull_meV_per_atom": 59, "magnetic_order": "antiferromagnetic"}, "notes_on_the_results": {"notes": ["By Löwdin's projections, Mn's d orbitals hold 5.12 electrons, and dxy + dx²−y² − (dxz + dyz)/2 − dz² is −0.23, with z along the axis of Vzz. These counts move charge from anions to cations, so they compare only between sites with like neighbours, and to about 0.03 electron. A positive imbalance makes Vzz more positive, but uneven p orbitals, which aren't counted, often outweigh it.", "Where the asymmetry is near 1, Vzz's sign and axis say little.", "The remaining notes are on the crystal's structure and ground state.", "The crystal lies 59 meV per atom above another structure of this formula, one built by analogy with a form of RbMnO₂, in space group P-1.", "The electrons with a U may settle in several states, and this is the lowest that a search found in this cell."]}, "run_times": {"this_property": ["r²SCAN+U single point with electric field gradients (16 atoms, 108 k-points, spin-polarised): 42 s on 16 vCPUs (Intel Xeon).", "r²SCAN+U single point (16 atoms, 108 k-points, spin-polarised): 56 s on 16 vCPUs (Intel Xeon).", "Together these used 26 vCPU-minutes."]}}